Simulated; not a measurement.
{"formula": "Co2Ni", "space_group": "Pnma", "property": "orbital make-up of the electronic states", "method": {"name": "r²SCAN, with Löwdin's projections of the states", "program": "our DFT code", "known_error": "In our tests on 61 crystals, our DFT code and VASP agreed within 0.05 eV on a centre and 1 point on a share nine times in ten, but another choice of orbitals often changes a share by 10 to 60% of itself, and typically moves a centre by 0.1 eV, or by 0.3 for an early metal's d and 0.7 for a metal's p."}, "notes": ["Our DFT code projects the states on free atoms' orbitals, made orthogonal by Löwdin's method, and our own script averages over energy, so counts and shares are approximate.", "A shell's centre is the mean energy of the middle 80% of its filled states, over all its element's atoms, and its marks are the means around their 10% and 90% points. Its count includes its share of the bonds, so a formally empty shell has one too.", "Energies are from the Fermi level, and states are counted down to −12 eV. A shell may have gaps between its marks, so its centre is a mean and needn't be a level. Weight in a distant band can pull a mark far out, and the centre too.", "Densities of states are of both spins, and are converged to about 5%, except beside narrow peaks and in dips. Those at the Fermi level are averaged over about 0.1 eV, so beside a steep edge they take in its tail.", "The rest of the states lies in shells that aren't named, such as most elements' outer s, or in no orbital, as between the atoms. Most metals' empty p shells aren't projected on, so their neighbours' counts and shares take in part of that weight.", "The remaining notes are on the crystal's structure and ground state.", "r²SCAN puts the magnetic metals Cr, Fe and Co too low in energy beside many of their compounds, so one that has been made can seem unstable, most of all where that element is among its competing phases.", "r²SCAN can give a metal moments that are too large, or that the real one lacks, and can choose the wrong order."], "structure": {"cell": {"a": 4.923, "b": 3.527, "c": 7.378}, "sites": [["Co", "4c", 0.1245, 0.25, 0.0847], ["Co", "4c", 0.1238, 0.25, 0.7532], ["Ni", "4c", 0.1234, 0.25, 0.419]], "relaxed_in": "r²SCAN", "starting_structure": "a calculated one from the Alexandria database"}, "values": {"filled_shells": {"Co 3d": {"electrons_per_atom": 7.7, "centre_eV": -2.97, "lower_mark_eV": -5.1, "upper_mark_eV": -1.0}, "Ni 3d": {"electrons_per_atom": 8.8, "centre_eV": -2.33, "lower_mark_eV": -4.4, "upper_mark_eV": -0.9}}, "states_at_the_fermi_level_per_eV_per_atom": 0.84, "mean_states_per_eV_per_atom_in_ranges_from_the_fermi_level": {"−1.5 to 0 eV": 1.3, "−0.3 to 0 eV": 0.86, "0 to 0.3 eV": 0.85, "0 to 1.5 eV": 1.06}, "shares_at_the_fermi_level_percent": {"Co 3d": 61, "Ni 3d": 28, "the rest": 11}, "states_at_the_fermi_level_per_eV_per_atom_of_its_element": {"Co 3d": 0.76, "Ni 3d": 0.71}}, "ground_state": {"method": "r²SCAN", "program": "our DFT code", "energy_above_hull_meV_per_atom": 23, "magnetic_order": "ferromagnetic"}, "notes_on_the_results": {"notes": ["Within 1.5 eV of the Fermi level the density of states, per eV and atom and averaged over about 0.1 eV, is highest (2.80) at −1.40 eV. Within 1.5 eV of the Fermi level it is lowest (0.38) at the upper end of that range.", "The remaining notes are on the crystal's structure and ground state.", "Another structure of this formula, one from Alexandria in space group Cmcm, lies 8 meV per atom below the crystal."]}, "run_times": {"this_property": ["Our DFT code, r²SCAN single point with density of states (12 atoms, 350 k-points, 2,394-point k-mesh for the density of states, spin-polarised): 1.9 min on 16 vCPUs (AMD EPYC)."]}}